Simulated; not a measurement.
{"formula": "GaHf3N2", "space_group": "P6_3/mmc", "property": "Raman spectrum", "method": {"name": "harmonic modes at Γ, from force constants by perturbation theory in r²SCAN", "program": "The DFT code, with our own scripts for the modes and their symmetries", "known_error": "In our tests on 8 metals, half of 23 measured Raman lines were met within 2.1%, but three were 13 to 15% off."}, "notes": ["Only a few kinds of bond are examined in naming a mode's motion, so it may also stretch others.", "The lines' areas aren't calculated.", "The k-points can move a metal's low modes far: in our tests a denser mesh raised one by half in one metal, and made a large imaginary one real in another.", "The values leave out spin–orbit coupling."], "caution": "Some of these results are doubtful; see the notes after them.", "structure": {"cell": {"a": 3.181, "c": 19.28}, "sites": [["Ga", "2b", 0, 0, 0.25], ["Hf", "2a", 0, 0, 0], ["Hf", "4f", "1/3", "2/3", 0.1362], ["N", "4f", "1/3", "2/3", 0.5666]], "relaxed_in": "r²SCAN", "starting_structure": "a calculated one from the Open Quantum Materials Database"}, "values": {"lines_allowed_by_symmetry": 7, "strongest_line_cm-1": null, "strongest_line_percent_of_area": null, "strongest_line_efficiency_1e-9_per_cm_per_sr": null, "total_efficiency_1e-9_per_cm_per_sr": null, "lines": [{"frequency_cm-1": 66, "symmetry": "E2g", "kinetic_energy_and_motion": "Hf 70%, Ga 29%"}, {"frequency_cm-1": 92, "symmetry": "E1g", "kinetic_energy_and_motion": "Hf 99%"}, {"frequency_cm-1": 112, "symmetry": "E2g", "kinetic_energy_and_motion": "Ga 71%, Hf 29%"}, {"frequency_cm-1": 145, "symmetry": "A1g", "kinetic_energy_and_motion": "Hf 99%"}, {"frequency_cm-1": 514, "symmetry": "A1g", "kinetic_energy_and_motion": "N 99%; stretches Hf–N"}, {"frequency_cm-1": 524, "symmetry": "E1g", "kinetic_energy_and_motion": "N 99%; stretches Hf–N"}, {"frequency_cm-1": 525, "symmetry": "E2g", "kinetic_energy_and_motion": "N 99%; stretches Hf–N"}], "optical_modes_by_where_symmetry_allows_them": {"Raman": "2A1g + 2E1g + 3E2g", "infrared": "3A2u + 3E1u", "neither Raman nor infrared": "3B1g + 3B2u + 3E2u"}}, "ground_state": {"method": "r²SCAN", "program": "dft", "energy_above_hull_meV_per_atom": 52, "magnetic_order": "none"}, "notes_on_the_results": {"notes": ["In r²SCAN the crystal has no gap, so any laser would be in resonance.", "A separate calculation of its harmonic spectrum, by frozen waves, found no imaginary mode at its own wavevectors."]}, "run_times": {"this_property": ["r²SCAN DFPT Γ-point phonons with their ground state (12 atoms, 768 k-points): 59 min on 16 vCPUs (Intel Xeon)."]}}